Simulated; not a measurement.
{"material": "amorphous SiO₂/largely crystalline HfO₂ with an oxide layer of 50% La and 50% Sc", "family": "dipole layers between amorphous silica and largely crystalline hafnia", "design": {"dopant": "La", "codopant": "Sc", "share": 50}, "added_cations_1e14_per_cm2": {"La": 3.63, "Sc": 3.63}, "method": "Learned potentials made this structure. NEP89 quenched the two films, and PET-MAD relaxed them, and then, with every mass set to 25 u, melted the middle of the stack at 5000 K, held it at 3200 K for 4.5 ps, cooled it to 1400 K in 9 ps and then to 100 K, and relaxed it. r²SCAN at 500 eV (PAW, Γ point, dipole correction) then relaxed it for up to 12 steps, towards 0.12 eV/Å. Atoms tagged 0 stayed where the potentials put them, and those tagged 2 moved as one body. The undoped stacks' and crystalline oxides' values were calculated beforehand in the DFT code, with the same PAW files. A threshold shift is the vacuum step of a blank, which is the same stack with a layer of HfO₂, less this stack's.", "check_against_measurements": "This method missed its check: for six elements, differences between mean shifts were 0.32 V off, where 0.25 was allowed and predicting no change gives 0.44. That supports a large change's direction, and not its size. The other quantities are unchecked. Measured with Sc alone, in other stacks: −0.05 V for a whole film of its oxide, with fixed charge taken out (Adachi et al., ECS Transactions 11(4), 157, 2007).", "limits": "There is no silicon channel, gate metal or fixed charge, and the layer was put at the interface by hand. The potentials have no explicit long-range electrostatics. PET-MAD's energies favour large dipoles more than r²SCAN's do, so it probably exaggerates differences between layers. The slab's free faces can set its gap. The melt's height is fixed by an assumed volume for each oxide, which the added thickness mostly repeats.", "note": "This is one small glass. Its step scatters from glass to glass by 0.6 to 1.2 V, depending on the layer, so only the mean of many is a prediction. A state's shares are as the DFT code divides it among the atoms, and another division would give other shares.", "zero_of_the_shifts": "The blank only adds HfO₂ to HfO₂, which should shift nothing, yet its vacuum step lies 0.26 ± 0.05 V from that of the stack with no layer, for an unknown cause. So the zero of these shifts is unsure by about that much, and those from the blank were mostly more negative than the measured ones.", "threshold_shift_of_all_cells_V": {"mean": -0.437, "standard_error": 0.065, "cells": 128, "mean_from_the_stack_with_no_layer": -0.172}, "r2SCAN": {"vacuum_step_hafnia_less_silica_eV": -1.774, "slab_gap_eV": 3.909, "highest_filled_state_shares": {"O": 0.93, "Si": 0.03, "Hf": 0.0, "La": 0.04, "Sc": 0.0}, "lowest_empty_state_shares": {"O": 0.42, "Si": 0.0, "Hf": 0.48, "La": 0.01, "Sc": 0.09}, "threshold_shift_V": 0.36, "largest_force_left_eV_per_angstrom": 0.062, "dopants": {"La": {"effective_coordination_number": 4.99, "oxygen_bond_angstrom": 2.415, "share_of_its_oxygens_on_Si": 0.71, "share_of_its_oxygens_on_Hf": 0.41}, "Sc": {"effective_coordination_number": 4.75, "oxygen_bond_angstrom": 2.056, "share_of_its_oxygens_on_Si": 0.28, "share_of_its_oxygens_on_Hf": 0.72}}, "Si_O_Si_bridges": 40, "oxygens_on_one_Si": 16, "O_O_bonds": 0}, "structure_from_the_learned_potentials": {"cell_angstrom": [10.5, 10.5, 29.0], "elements": "O O O O O Si Si O Si Si Si O Si Si O O O Si O Si Si O O Si Si Si O O O O O Si O O O O O O O O Si O O O Si O O O O O O O O Si O O O Si Si O Si Si Si O Si O Si O O O O O Hf O O O Hf O Hf O O O O O O O Hf O O O Hf Hf O O O O Hf O O O O O O Hf Hf O Hf O Hf O O Hf O O Hf Hf O O Hf O Hf O Hf O Hf O Hf O O Hf O Hf O O Hf O O O O O O O Hf Hf La O Sc O Sc Sc O La O O La Sc O O La O O O O O", "tags": "10101100000011110010110100110001001100111010000101011100101101001011011021122222121211221221222121211111111222211122211221121112221212122121121111111111111111111111", "positions_angstrom": [[9.725, 7.567, 10.417], [6.463, 9.793, 5.195], [8.754, 6.173, 12.516], [7.145, 3.904, 5.576], [7.074, 3.784, 11.776], [9.343, 0.883, 8.955], [5.062, 9.721, 6.033], [4.737, 3.018, 6.119], [2.286, 0.317, 6.113], [1.471, 7.931, 7.382], [6.609, 5.971, 8.468], [3.157, 4.156, 7.849], [9.533, 2.0, 14.233], [9.697, 6.117, 11.181], [1.271, 8.209, 8.965], [4.14, 4.169, 18.076], [5.326, 6.929, 8.094], [5.747, 4.28, 6.311], [6.831, 2.536, 19.714], [3.699, 2.698, 7.309], [0.305, 8.758, 10.159], [4.887, 3.57, 10.476], [3.79, 0.089, 5.477], [7.031, 3.225, 13.275], [8.681, 3.822, 6.144], [6.807, 9.943, 8.463], [10.044, 10.181, 9.818], [1.508, 0.843, 17.974], [4.597, 8.189, 5.924], [6.177, 4.528, 7.862], [0.676, 4.201, 8.488], [3.963, 2.324, 10.039], [8.748, 3.639, 7.764], [8.982, 10.395, 5.256], [0.648, 5.779, 11.819], [6.579, 5.729, 10.072], [1.889, 9.407, 6.825], [8.011, 6.479, 7.748], [9.742, 2.279, 9.712], [7.728, 0.745, 8.884], [2.173, 4.346, 9.128], [4.516, 2.015, 8.528], [2.07, 6.803, 13.83], [9.978, 0.842, 7.472], [9.97, 1.032, 5.856], [5.452, 10.163, 7.572], [8.366, 7.775, 5.433], [2.407, 2.958, 10.025], [2.732, 6.909, 7.13], [5.122, 8.016, 11.814], [0.962, 0.732, 5.249], [3.035, 0.033, 13.486], [3.767, 1.081, 11.004], [4.478, 10.115, 14.022], [9.45, 2.54, 5.497], [2.49, 1.681, 6.986], [5.12, 5.48, 12.277], [7.912, 9.303, 5.774], [6.147, 9.203, 11.562], [6.323, 9.441, 9.947], [9.066, 6.73, 6.488], [5.856, 4.657, 11.107], [4.341, 6.862, 6.784], [4.889, 5.607, 5.879], [4.952, 2.326, 15.158], [9.337, 5.275, 5.806], [9.72, 3.794, 9.058], [7.629, 8.901, 12.211], [0.046, 7.358, 6.818], [2.588, 5.656, 9.904], [9.273, 4.918, 10.13], [7.828, 9.237, 7.408], [9.656, 9.448, 22.265], [4.136, 5.912, 20.105], [7.863, 8.609, 15.046], [0.269, 0.698, 21.985], [6.988, 7.698, 23.356], [5.836, 2.448, 23.795], [4.397, 2.446, 22.275], [3.028, 9.44, 23.737], [6.651, 0.665, 17.996], [0.584, 5.949, 23.801], [9.356, 2.475, 20.139], [5.837, 5.952, 23.795], [4.135, 2.518, 20.071], [4.018, 5.979, 16.17], [6.988, 4.199, 23.361], [3.027, 5.943, 23.749], [1.635, 9.268, 19.561], [0.27, 4.197, 21.988], [9.653, 2.449, 22.268], [0.088, 5.707, 17.959], [2.991, 0.697, 21.79], [5.517, 4.196, 21.979], [3.028, 2.439, 23.754], [9.293, 3.913, 17.937], [9.655, 5.949, 22.264], [6.916, 9.631, 20.027], [0.584, 2.446, 23.805], [1.681, 8.705, 16.482], [1.625, 2.407, 20.017], [5.036, 0.686, 15.15], [5.992, 2.895, 16.35], [2.806, 7.506, 15.499], [5.327, 6.13, 17.685], [1.344, 5.778, 16.19], [5.568, 9.5, 18.646], [5.518, 7.695, 21.97], [4.399, 5.944, 22.274], [2.994, 7.684, 21.789], [8.275, 2.452, 23.733], [7.839, 4.194, 16.339], [1.433, 3.928, 18.013], [4.399, 8.611, 14.674], [1.736, 7.694, 23.374], [1.735, 4.193, 23.381], [8.244, 4.198, 21.776], [5.73, 10.274, 12.859], [2.777, 4.155, 19.681], [8.244, 0.702, 21.776], [6.985, 0.699, 23.358], [9.536, 5.662, 19.892], [2.702, 0.666, 19.614], [8.275, 9.449, 23.726], [7.941, 0.771, 19.612], [0.17, 2.852, 13.469], [8.224, 4.166, 19.686], [2.992, 4.186, 21.797], [0.585, 9.446, 23.802], [4.401, 9.445, 22.267], [9.824, 7.702, 17.758], [1.737, 0.694, 23.376], [6.646, 7.832, 17.931], [0.272, 7.699, 21.98], [2.924, 7.656, 19.707], [5.837, 9.448, 23.788], [8.276, 5.952, 23.728], [4.152, 9.445, 20.163], [8.246, 7.696, 21.773], [6.844, 4.76, 18.251], [1.694, 6.142, 19.196], [5.515, 0.698, 21.973], [5.379, 2.34, 18.37], [8.14, 7.511, 16.65], [2.885, 7.012, 11.627], [4.161, 7.83, 18.115], [0.22, 2.245, 18.552], [9.76, 0.391, 14.165], [0.549, 9.531, 17.872], [7.937, 10.13, 13.742], [9.52, 0.341, 18.52], [1.724, 0.903, 12.001], [9.145, 2.72, 15.641], [9.177, 5.768, 16.164], [6.658, 6.754, 13.467], [2.793, 4.364, 16.512], [6.669, 6.078, 16.068], [1.313, 9.082, 11.379], [0.132, 5.294, 14.01], [8.009, 1.909, 13.42], [3.478, 2.902, 15.401], [5.538, 2.806, 13.721], [7.565, 4.385, 14.274], [4.219, 0.673, 18.262]]}, "structure_after_r2SCAN": {"cell_angstrom": [10.5, 10.5, 29.0], "elements": "O O O O O Si Si O Si Si Si O Si Si O O O Si O Si Si O O Si Si Si O O O O O Si O O O O O O O O Si O O O Si O O O O O O O O Si O O O Si Si O Si Si Si O Si O Si O O O O O Hf O O O Hf O Hf O O O O O O O Hf O O O Hf Hf O O O O Hf O O O O O O Hf Hf O Hf O Hf O O Hf O O Hf Hf O O Hf O Hf O Hf O Hf O Hf O O Hf O Hf O O Hf O O O O O O O Hf Hf La O Sc O Sc Sc O La O O La Sc O O La O O O O O", "tags": "10101100000011110010110100110001001100111010000101011100101101001011011021122222121211221221222121211111111222211122211221121112221212122121121111111111111111111111", "positions_angstrom": [[9.697, 7.546, 10.34], [6.463, 9.793, 5.195], [8.956, 6.075, 12.523], [7.145, 3.904, 5.576], [7.274, 3.548, 11.502], [9.311, 0.885, 8.941], [5.062, 9.721, 6.033], [4.737, 3.018, 6.119], [2.286, 0.317, 6.113], [1.471, 7.931, 7.382], [6.609, 5.971, 8.468], [3.157, 4.156, 7.849], [9.847, 1.816, 13.971], [9.77, 6.113, 11.119], [1.287, 8.216, 8.97], [4.539, 3.885, 17.773], [5.326, 6.929, 8.094], [5.747, 4.28, 6.311], [7.328, 2.271, 19.464], [3.699, 2.698, 7.309], [0.251, 8.757, 10.115], [4.915, 3.574, 10.453], [3.79, 0.089, 5.477], [7.334, 2.976, 12.997], [8.681, 3.822, 6.144], [6.807, 9.943, 8.463], [9.954, 10.138, 9.772], [1.985, 0.601, 17.667], [4.597, 8.189, 5.924], [6.177, 4.528, 7.862], [0.676, 4.201, 8.488], [3.98, 2.333, 10.043], [8.748, 3.639, 7.764], [8.982, 10.395, 5.256], [0.786, 5.867, 11.645], [6.634, 5.699, 10.063], [1.889, 9.407, 6.825], [8.011, 6.479, 7.748], [9.729, 2.266, 9.702], [7.689, 0.772, 8.872], [2.181, 4.342, 9.122], [4.516, 2.015, 8.528], [2.468, 6.674, 13.611], [9.978, 0.842, 7.472], [9.97, 1.032, 5.856], [5.452, 10.163, 7.572], [8.366, 7.775, 5.433], [2.436, 2.974, 10.031], [2.732, 6.909, 7.13], [5.293, 7.837, 11.738], [0.962, 0.732, 5.249], [3.345, -0.508, 13.373], [3.839, 1.088, 11.018], [4.829, 9.799, 13.92], [9.45, 2.54, 5.497], [2.49, 1.681, 6.986], [5.44, 5.231, 12.37], [7.912, 9.303, 5.774], [6.354, 8.99, 11.491], [6.426, 9.322, 9.905], [9.066, 6.73, 6.488], [6.026, 4.526, 11.059], [4.341, 6.862, 6.784], [4.889, 5.607, 5.879], [5.299, 2.05, 14.907], [9.337, 5.275, 5.806], [9.727, 3.774, 9.049], [7.85, 8.659, 12.083], [0.046, 7.358, 6.818], [2.664, 5.669, 9.83], [9.307, 4.909, 10.114], [7.828, 9.237, 7.408], [10.198, 9.207, 21.927], [4.72, 5.721, 19.688], [8.29, 8.472, 14.934], [0.811, 0.458, 21.647], [7.529, 7.457, 23.018], [6.378, 2.207, 23.457], [4.938, 2.205, 21.938], [3.57, 9.199, 23.4], [7.134, 0.447, 17.687], [1.126, 5.708, 23.463], [9.864, 2.233, 19.814], [6.378, 5.711, 23.457], [4.632, 2.291, 19.775], [4.473, 5.709, 15.924], [7.53, 3.958, 23.023], [3.569, 5.702, 23.411], [2.112, 9.034, 19.257], [0.811, 3.956, 21.65], [10.195, 2.208, 21.93], [0.527, 5.468, 17.694], [3.533, 0.456, 21.452], [6.058, 3.955, 21.641], [3.57, 2.198, 23.416], [9.731, 3.677, 17.63], [10.197, 5.708, 21.926], [7.393, 9.401, 19.703], [1.126, 2.205, 23.467], [2.086, 8.526, 16.179], [2.116, 2.167, 19.696], [5.309, 0.421, 15.024], [6.345, 2.653, 16.063], [3.222, 7.267, 15.311], [5.709, 5.879, 17.506], [1.811, 5.622, 15.96], [6.046, 9.279, 18.32], [6.06, 7.454, 21.632], [4.941, 5.704, 21.937], [3.536, 7.443, 21.451], [8.817, 2.211, 23.395], [8.207, 3.954, 16.064], [1.854, 3.698, 17.709], [4.942, 8.309, 14.601], [2.278, 7.453, 23.036], [2.276, 3.952, 23.043], [8.786, 3.957, 21.438], [6.023, 10.076, 12.754], [3.218, 3.897, 19.361], [8.786, 0.462, 21.438], [7.527, 0.458, 23.02], [10.015, 5.412, 19.587], [3.188, 0.423, 19.286], [8.817, 9.208, 23.388], [8.422, 0.529, 19.295], [0.51, 2.708, 13.292], [8.693, 3.897, 19.373], [3.534, 3.945, 21.459], [1.127, 9.205, 23.464], [4.943, 9.204, 21.929], [10.281, 7.458, 17.511], [2.278, 0.453, 23.038], [7.071, 7.549, 17.744], [0.814, 7.458, 21.642], [3.391, 7.435, 19.377], [6.378, 9.207, 23.45], [8.818, 5.711, 23.39], [4.649, 9.195, 19.831], [8.788, 7.455, 21.435], [7.222, 4.418, 17.993], [2.187, 5.873, 18.938], [6.056, 0.457, 21.636], [5.873, 2.133, 18.102], [8.568, 7.274, 16.449], [2.953, 7.184, 11.391], [4.542, 7.634, 17.732], [0.688, 2.002, 18.217], [10.168, 0.222, 13.84], [0.984, 9.303, 17.581], [8.31, 9.898, 13.538], [9.989, 0.115, 18.19], [1.92, 0.729, 12.176], [9.43, 2.414, 15.414], [9.598, 5.53, 15.903], [6.809, 6.577, 13.47], [3.223, 4.128, 16.206], [7.106, 5.849, 15.891], [1.244, 9.073, 11.352], [0.505, 5.203, 13.784], [8.381, 1.701, 13.103], [3.822, 2.651, 15.078], [5.888, 2.433, 13.453], [7.848, 4.1, 14.044], [4.697, 0.471, 17.961]]}, "run_times": ["melt and quench of 2 cells with the learned potential PET-MAD, 64 runs (164 atoms): 2,180 to 5,998 s each on 4 vCPUs (AMD EPYC, Intel Xeon).", "r²SCAN relaxation, 128 runs (164 atoms): 141 to 934 s each on 16 vCPUs (AMD EPYC, Intel Xeon).", "HSE06 single point, 4 runs (164 atoms): 595 to 769 s each on 16 vCPUs (AMD EPYC, Intel Xeon)."]}